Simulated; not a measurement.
{"material": "amorphous Hf₀.₇Be₀.₃O₁.₇ on 4H-SiC", "family": "amorphous insulators on GaN and silicon carbide", "design": {"channel": "4H-SiC", "host": "Hf", "guest": "Be", "share": 0.3, "nitrogen": 0}, "what": "one periodic stack of amorphous Hf₀.₇Be₀.₃O₁.₇ and 4H-SiC(0001), with two interfaces", "formula": "Be11Hf26C120H24O75Si120", "method": "Quenched from the melt with the learned potential PET-MAD, and partly relaxed in r²SCAN with the channel's inner planes held. The barriers use this stack's line-up, HSE06 edges for the channel, and dielectric-dependent PBE0 edges for the vibrating glass. The channel is two mirrored halves, whose backs are capped with hydrogen and face each other across a gap.", "check_against_measurements": {"summary": "Barriers for holes were compared with 18 photoemission values from three groups, mostly of simple oxides on GaN. A change of insulator within one group's values was 0.63 eV off, against 1.03 eV for predicting no change, but among the metal oxides alone it was hardly better than predicting no change. Barriers for electrons failed the same check (1.6 eV off, no better than no change), and oxynitrides, the interface's own dipole and the other properties are unchecked.", "properties": {"barrier for holes": {"bar": "missed, with an error in a change of 0.63 eV, where 0.5 was allowed and predicting no change gives 1.03", "least_change_taken_as_resolved": "0.65 eV"}}, "failed": {"barrier for electrons": "an error in a change of 1.63 eV, against a bar of 0.50 and 1.60 for predicting no change"}}, "known_limit": "Against 12 measured cases on GaN and SiC, ten of this method's conduction edges were within about 0.8 eV, as often high as low. MgO's was about 3 eV too low, and that of an oxide of Al and Ti 1.5 eV too high. So a change in the barrier for electrons between insulators was no better than predicting none.", "caveats": ["By our own rule, a cell is partly crystallised if its cations' strongest Bragg peak is over half a perfect crystal's. Glassy ones have 0.15 to 0.4 of it, and some lie between.", "The hybrid's gaps of these glasses can miss those of real films by about 2 eV either way. Silica's is 9.9 eV against a measured 8.9 (Afanas'ev and Stesmans, 2000), and MgO's barriers on GaN are 2.3 eV for holes and 0.1 for electrons, against a measured 1.2 and 2.8 (Supardan and colleagues, 2019)."], "against_photoemission": "This very pair wasn't compared. In the check's HfO₂ on 4H-SiC, the insulator's conduction edge over the channel's valence edge is 0.23 eV above one group's measured value, and the barrier for holes is 0.57 eV above one group's measured value. This design may miss by another amount.", "quench_ps": 13.8, "partly_crystallised": false, "strongest_bragg_peak_of_the_cations": 0.267, "barriers_ev": {"electrons": 1.029, "holes": 2.274}, "r2scan_gap_at_one_k_point_ev": 3.121, "largest_force_left_ev_angstrom": 0.115, "structure_from_learned_potential": {"lattice_angstrom": [[9.228, 5.328, 0.0], [-9.228, 5.328, 0.0], [0.0, 0.0, 43.158]], "sites_fractional": [["Si", 0.0018, 0.5055, 0.6345], ["Si", 0.171, 0.8379, 0.634], ["Si", 0.0039, 0.003, 0.6345], ["Si", 0.1651, 0.3368, 0.6362], ["Si", 0.3311, 0.6659, 0.638], ["Si", 0.3342, 0.1706, 0.6352], ["Si", 0.5027, 0.5022, 0.6339], ["Si", 0.6745, 0.834, 0.637], ["Si", 0.506, 0.0068, 0.636], ["Si", 0.6687, 0.3368, 0.6353], ["Si", 0.8389, 0.67, 0.6325], ["Si", 0.835, 0.1707, 0.6354], ["C", 0.1699, 0.6703, 0.6203], ["C", 0.3374, 0.0044, 0.621], ["C", 0.1689, 0.1723, 0.6209], ["C", 0.3335, 0.5022, 0.6215], ["C", 0.5026, 0.8343, 0.6241], ["C", 0.5013, 0.3341, 0.6203], ["C", 0.6702, 0.669, 0.6199], ["C", 0.8356, 0.003, 0.6211], ["C", 0.6692, 0.1706, 0.6203], ["C", 0.8345, 0.5009, 0.6199], ["C", 0.0048, 0.8378, 0.6192], ["C", 0.0011, 0.3376, 0.6208], ["Si", 0.1676, 0.6672, 0.5767], ["Si", 0.3341, 0.0008, 0.5768], ["Si", 0.1671, 0.168, 0.5768], ["Si", 0.3328, 0.5005, 0.5773], ["Si", 0.5001, 0.833, 0.578], ["Si", 0.5001, 0.333, 0.5766], ["Si", 0.6671, 0.6673, 0.5765], ["Si", 0.8333, 0.0003, 0.5771], ["Si", 0.6669, 0.1673, 0.5767], ["Si", 0.8333, 0.4995, 0.5763], ["Si", 0.001, 0.8343, 0.5761], ["Si", 0.0002, 0.334, 0.5769], ["C", 0.1667, 0.5, 0.5622], ["C", 0.3333, 0.8333, 0.5622], ["C", 0.1667, 1.0, 0.5622], ["C", 0.3333, 0.3333, 0.5622], ["C", 0.5, 0.6667, 0.5622], ["C", 0.5, 0.1667, 0.5622], ["C", 0.6667, 0.5, 0.5622], ["C", 0.8333, 0.8333, 0.5622], ["C", 0.6667, 1.0, 0.5622], ["C", 0.8333, 0.3333, 0.5622], ["C", 0.0, 0.6667, 0.5622], ["C", 0.0, 0.1667, 0.5622], ["Si", 0.1667, 0.5, 0.5183], ["Si", 0.3333, 0.8333, 0.5183], ["Si", 0.1667, 1.0, 0.5183], ["Si", 0.3333, 0.3333, 0.5183], ["Si", 0.5, 0.6667, 0.5183], ["Si", 0.5, 0.1667, 0.5183], ["Si", 0.6667, 0.5, 0.5183], ["Si", 0.8333, 0.8333, 0.5183], ["Si", 0.6667, 1.0, 0.5183], ["Si", 0.8333, 0.3333, 0.5183], ["Si", 0.0, 0.6667, 0.5183], ["Si", 0.0, 0.1667, 0.5183], ["C", 0.1667, 0.6667, 0.5037], ["C", 0.3333, 0.0, 0.5037], ["C", 0.1667, 0.1667, 0.5037], ["C", 0.3333, 0.5, 0.5037], ["C", 0.5, 0.8333, 0.5037], ["C", 0.5, 0.3333, 0.5037], ["C", 0.6667, 0.6667, 0.5037], ["C", 0.8333, 0.0, 0.5037], ["C", 0.6667, 0.1667, 0.5037], ["C", 0.8333, 0.5, 0.5037], ["C", 0.0, 0.8333, 0.5037], ["C", 0.0, 0.3333, 0.5037], ["Si", 0.1667, 0.6667, 0.4599], ["Si", 0.3333, 0.0, 0.4599], ["Si", 0.1667, 0.1667, 0.4599], ["Si", 0.3333, 0.5, 0.4599], ["Si", 0.5, 0.8333, 0.4599], ["Si", 0.5, 0.3333, 0.4599], ["Si", 0.6667, 0.6667, 0.4599], ["Si", 0.8333, 0.0, 0.4599], ["Si", 0.6667, 0.1667, 0.4599], ["Si", 0.8333, 0.5, 0.4599], ["Si", 0.0, 0.8333, 0.4599], ["Si", 0.0, 0.3333, 0.4599], ["C", 1.0, 0.5, 0.4455], ["C", 0.1667, 0.8333, 0.4455], ["C", 0.0, 0.0, 0.4455], ["C", 0.1667, 0.3333, 0.4455], ["C", 0.3333, 0.6667, 0.4455], ["C", 0.3333, 0.1667, 0.4455], ["C", 0.5, 0.5, 0.4455], ["C", 0.6667, 0.8333, 0.4455], ["C", 0.5, 1.0, 0.4455], ["C", 0.6667, 0.3333, 0.4455], ["C", 0.8333, 0.6667, 0.4455], ["C", 0.8333, 0.1667, 0.4455], ["Si", 1.0, 0.5, 0.4016], ["Si", 0.1667, 0.8333, 0.4016], ["Si", 0.0, 0.0, 0.4016], ["Si", 0.1667, 0.3333, 0.4016], ["Si", 0.3333, 0.6667, 0.4016], ["Si", 0.3333, 0.1667, 0.4016], ["Si", 0.5, 0.5, 0.4016], ["Si", 0.6667, 0.8333, 0.4016], ["Si", 0.5, 1.0, 0.4016], ["Si", 0.6667, 0.3333, 0.4016], ["Si", 0.8333, 0.6667, 0.4016], ["Si", 0.8333, 0.1667, 0.4016], ["C", 0.1667, 0.6667, 0.387], ["C", 0.3333, 0.0, 0.387], ["C", 0.1667, 0.1667, 0.387], ["C", 0.3333, 0.5, 0.387], ["C", 0.5, 0.8333, 0.387], ["C", 0.5, 0.3333, 0.387], ["C", 0.6667, 0.6667, 0.387], ["C", 0.8333, 0.0, 0.387], ["C", 0.6667, 0.1667, 0.387], ["C", 0.8333, 0.5, 0.387], ["C", 0.0, 0.8333, 0.387], ["C", 0.0, 0.3333, 0.387], ["H", 0.1667, 0.6667, 0.3622], ["H", 0.3333, 0.0, 0.3622], ["H", 0.1667, 0.1667, 0.3622], ["H", 0.3333, 0.5, 0.3622], ["H", 0.5, 0.8333, 0.3622], ["H", 0.5, 0.3333, 0.3622], ["H", 0.6667, 0.6667, 0.3622], ["H", 0.8333, 0.0, 0.3622], ["H", 0.6667, 0.1667, 0.3622], ["H", 0.8333, 0.5, 0.3622], ["H", 0.0, 0.8333, 0.3622], ["H", 0.0, 0.3333, 0.3622], ["Si", 0.0041, 0.5023, 0.0021], ["Si", 0.1638, 0.8328, 0.001], ["Si", 0.0013, 0.0018, 0.0005], ["Si", 0.1662, 0.3322, 0.0014], ["Si", 0.3324, 0.6711, 0.9992], ["Si", 0.3328, 0.1713, 0.9976], ["Si", 0.4976, 0.4981, 0.9994], ["Si", 0.6666, 0.8312, 0.9998], ["Si", 0.5071, 0.0019, 0.9981], ["Si", 0.6707, 0.3377, 0.9989], ["Si", 0.8346, 0.6702, 0.9994], ["Si", 0.8366, 0.171, 0.0001], ["C", 0.1679, 0.6693, 0.0157], ["C", 0.336, 0.0023, 0.0117], ["C", 0.167, 0.1667, 0.0153], ["C", 0.3332, 0.502, 0.0136], ["C", 0.5015, 0.834, 0.0142], ["C", 0.5019, 0.3344, 0.0136], ["C", 0.6659, 0.6649, 0.0139], ["C", 0.8326, 0.001, 0.0137], ["C", 0.6694, 0.1701, 0.0139], ["C", 0.836, 0.5042, 0.0142], ["C", 0.9988, 0.8346, 0.0152], ["C", 0.0014, 0.3343, 0.0156], ["Si", 0.1671, 0.6672, 0.0589], ["Si", 0.3342, 0.0009, 0.0572], ["Si", 0.167, 0.1666, 0.0585], ["Si", 0.3336, 0.5006, 0.058], ["Si", 0.5002, 0.8335, 0.058], ["Si", 0.5002, 0.3333, 0.0577], ["Si", 0.6663, 0.666, 0.0581], ["Si", 0.8329, 0.0002, 0.058], ["Si", 0.667, 0.1672, 0.0579], ["Si", 0.8335, 0.501, 0.0582], ["Si", 0.9995, 0.8332, 0.0586], ["Si", 0.0001, 0.3332, 0.0589], ["C", 0.1667, 0.5, 0.0728], ["C", 0.3333, 0.8333, 0.0728], ["C", 0.1667, 1.0, 0.0728], ["C", 0.3333, 0.3333, 0.0728], ["C", 0.5, 0.6667, 0.0728], ["C", 0.5, 0.1667, 0.0728], ["C", 0.6667, 0.5, 0.0728], ["C", 0.8333, 0.8333, 0.0728], ["C", 0.6667, 1.0, 0.0728], ["C", 0.8333, 0.3333, 0.0728], ["C", 0.0, 0.6667, 0.0728], ["C", 0.0, 0.1667, 0.0728], ["Si", 0.1667, 0.5, 0.1167], ["Si", 0.3333, 0.8333, 0.1167], ["Si", 0.1667, 1.0, 0.1167], ["Si", 0.3333, 0.3333, 0.1167], ["Si", 0.5, 0.6667, 0.1167], ["Si", 0.5, 0.1667, 0.1167], ["Si", 0.6667, 0.5, 0.1167], ["Si", 0.8333, 0.8333, 0.1167], ["Si", 0.6667, 1.0, 0.1167], ["Si", 0.8333, 0.3333, 0.1167], ["Si", 0.0, 0.6667, 0.1167], ["Si", 0.0, 0.1667, 0.1167], ["C", 0.1667, 0.6667, 0.1313], ["C", 0.3333, 0.0, 0.1313], ["C", 0.1667, 0.1667, 0.1313], ["C", 0.3333, 0.5, 0.1313], ["C", 0.5, 0.8333, 0.1313], ["C", 0.5, 0.3333, 0.1313], ["C", 0.6667, 0.6667, 0.1313], ["C", 0.8333, 0.0, 0.1313], ["C", 0.6667, 0.1667, 0.1313], ["C", 0.8333, 0.5, 0.1313], ["C", 0.0, 0.8333, 0.1313], ["C", 0.0, 0.3333, 0.1313], ["Si", 0.1667, 0.6667, 0.175], ["Si", 0.3333, 0.0, 0.175], ["Si", 0.1667, 0.1667, 0.175], ["Si", 0.3333, 0.5, 0.175], ["Si", 0.5, 0.8333, 0.175], ["Si", 0.5, 0.3333, 0.175], ["Si", 0.6667, 0.6667, 0.175], ["Si", 0.8333, 0.0, 0.175], ["Si", 0.6667, 0.1667, 0.175], ["Si", 0.8333, 0.5, 0.175], ["Si", 0.0, 0.8333, 0.175], ["Si", 0.0, 0.3333, 0.175], ["C", 1.0, 0.5, 0.1895], ["C", 0.1667, 0.8333, 0.1895], ["C", 0.0, 0.0, 0.1895], ["C", 0.1667, 0.3333, 0.1895], ["C", 0.3333, 0.6667, 0.1895], ["C", 0.3333, 0.1667, 0.1895], ["C", 0.5, 0.5, 0.1895], ["C", 0.6667, 0.8333, 0.1895], ["C", 0.5, 1.0, 0.1895], ["C", 0.6667, 0.3333, 0.1895], ["C", 0.8333, 0.6667, 0.1895], ["C", 0.8333, 0.1667, 0.1895], ["Si", 1.0, 0.5, 0.2334], ["Si", 0.1667, 0.8333, 0.2334], ["Si", 0.0, 0.0, 0.2334], ["Si", 0.1667, 0.3333, 0.2334], ["Si", 0.3333, 0.6667, 0.2334], ["Si", 0.3333, 0.1667, 0.2334], ["Si", 0.5, 0.5, 0.2334], ["Si", 0.6667, 0.8333, 0.2334], ["Si", 0.5, 1.0, 0.2334], ["Si", 0.6667, 0.3333, 0.2334], ["Si", 0.8333, 0.6667, 0.2334], ["Si", 0.8333, 0.1667, 0.2334], ["C", 0.1667, 0.6667, 0.248], ["C", 0.3333, 0.0, 0.248], ["C", 0.1667, 0.1667, 0.248], ["C", 0.3333, 0.5, 0.248], ["C", 0.5, 0.8333, 0.248], ["C", 0.5, 0.3333, 0.248], ["C", 0.6667, 0.6667, 0.248], ["C", 0.8333, 0.0, 0.248], ["C", 0.6667, 0.1667, 0.248], ["C", 0.8333, 0.5, 0.248], ["C", 0.0, 0.8333, 0.248], ["C", 0.0, 0.3333, 0.248], ["H", 0.1667, 0.6667, 0.2728], ["H", 0.3333, 0.0, 0.2728], ["H", 0.1667, 0.1667, 0.2728], ["H", 0.3333, 0.5, 0.2728], ["H", 0.5, 0.8333, 0.2728], ["H", 0.5, 0.3333, 0.2728], ["H", 0.6667, 0.6667, 0.2728], ["H", 0.8333, 0.0, 0.2728], ["H", 0.6667, 0.1667, 0.2728], ["H", 0.8333, 0.5, 0.2728], ["H", 0.0, 0.8333, 0.2728], ["H", 0.0, 0.3333, 0.2728], ["O", 0.805, 0.1655, 0.7872], ["Hf", 0.6128, 0.9223, 0.9286], ["Hf", 0.1566, 0.6672, 0.9329], ["O", 0.339, 0.3462, 0.7214], ["Hf", 0.8444, 0.3667, 0.9313], ["O", 0.9547, 0.5573, 0.9118], ["O", 0.4866, 0.4897, 0.9605], ["Hf", 0.9927, 0.5751, 0.7494], ["O", 0.6995, 0.8236, 0.6743], ["O", 0.2044, 0.4227, 0.798], ["O", 0.4545, 0.9261, 0.7863], ["O", 0.8939, 0.8407, 0.7824], ["Be", 0.8826, 0.9403, 0.885], ["O", 0.8318, 0.6831, 0.9604], ["Hf", 0.0893, 0.6127, 0.8227], ["O", 0.1659, 0.7041, 0.7806], ["O", 0.4002, 0.1336, 0.8957], ["Hf", 0.3709, 0.3978, 0.8158], ["O", 0.8171, 0.1561, 0.8463], ["O", 0.1468, 0.3394, 0.6748], ["O", 0.484, 0.527, 0.7807], ["O", 0.4567, 0.8903, 0.8982], ["Hf", 0.8196, 0.7868, 0.7043], ["Hf", 0.5903, 0.2847, 0.8703], ["O", 0.9891, 0.7103, 0.7195], ["O", 0.2803, 0.7564, 0.8455], ["O", 0.9981, 0.3065, 0.9139], ["Be", 0.0155, 0.6842, 0.6848], ["O", 0.668, 0.3396, 0.6739], ["O", 0.8345, 0.5657, 0.7755], ["O", 0.3003, 0.6393, 0.676], ["Hf", 0.0145, 0.8677, 0.9312], ["O", 0.1502, 0.5298, 0.7245], ["O", 0.9694, 0.4295, 0.7917], ["O", 0.0076, 0.0983, 0.8004], ["Hf", 0.3399, 0.002, 0.7027], ["O", 0.7531, 0.4391, 0.8464], ["O", 0.3054, 0.247, 0.7833], ["O", 0.1971, 0.0021, 0.8506], ["O", 0.213, 0.9663, 0.788], ["Be", 0.7936, 0.1435, 0.882], ["O", 0.9532, 0.9785, 0.7252], ["O", 0.0487, 0.0264, 0.9004], ["O", 0.0698, 0.2411, 0.7418], ["O", 0.5389, 0.003, 0.9611], ["O", 0.7178, 0.2246, 0.8977], ["Hf", 0.2435, 0.1716, 0.8802], ["Be", 0.3062, 0.3195, 0.9463], ["O", 0.5117, 0.4983, 0.6711], ["Hf", 0.1656, 0.4083, 0.8838], ["O", 0.6946, 0.3524, 0.9613], ["Be", 0.8491, 0.3097, 0.7708], ["Hf", 0.4348, 0.7149, 0.871], ["O", 0.363, 0.8478, 0.7249], ["O", 0.8278, 0.1795, 0.673], ["O", 0.6645, 0.817, 0.9614], ["Hf", 0.9979, 0.2727, 0.818], ["Hf", 0.2665, 0.4356, 0.752], ["O", 0.6934, 0.0356, 0.7338], ["Hf", 0.3258, 0.9402, 0.8726], ["Be", 0.2595, 0.1036, 0.7673], ["O", 0.4273, 0.3038, 0.8499], ["Hf", 0.7057, 0.1947, 0.7057], ["O", 0.1708, 0.835, 0.6728], ["Be", 0.3095, 0.6783, 0.7135], ["Be", 0.2849, 0.8727, 0.7832], ["O", 0.2305, 0.0634, 0.7312], ["Hf", 0.1337, 0.1612, 0.7061], ["Hf", 0.5338, 0.3883, 0.7046], ["O", 0.1619, 0.3202, 0.963], ["O", 0.3269, 0.1674, 0.6739], ["O", 0.8674, 0.6779, 0.67], ["O", 0.8594, 0.1907, 0.9617], ["O", 0.7858, 0.0109, 0.8997], ["O", 0.6011, 0.8578, 0.8455], ["O", 0.0159, 0.5277, 0.6729], ["O", 0.8366, 0.7685, 0.9023], ["O", 0.013, 0.0031, 0.672], ["Hf", 0.7051, 0.6452, 0.7736], ["O", 0.3181, 0.6838, 0.962], ["O", 0.1402, 0.2498, 0.8515], ["Hf", 0.8675, 0.014, 0.7627], ["O", 0.3244, 0.1952, 0.961], ["O", 0.1361, 0.8139, 0.9631], ["O", 0.5184, 0.1893, 0.7212], ["O", 0.8381, 0.3523, 0.7371], ["Hf", 0.6333, 0.0273, 0.8183], ["Hf", 0.796, 0.6329, 0.8596], ["O", 0.5186, 0.0877, 0.8459], ["O", 0.6475, 0.4867, 0.8968], ["O", 0.0012, 0.997, 0.9627], ["O", 0.7021, 0.7998, 0.7422], ["O", 0.5128, 0.0285, 0.6741], ["O", 0.6813, 0.8875, 0.7926], ["O", 0.6797, 0.5665, 0.7261], ["O", 0.4069, 0.645, 0.7368], ["O", 0.8687, 0.8877, 0.8487], ["O", 0.2522, 0.6076, 0.9006], ["Be", 0.0126, 0.2446, 0.9456], ["O", 0.0523, 0.4436, 0.8499], ["Hf", 0.6507, 0.6184, 0.9303], ["Hf", 0.0416, 0.9358, 0.8164], ["Hf", 0.532, 0.8476, 0.7517], ["O", 0.9904, 0.7196, 0.8358], ["O", 0.5582, 0.7161, 0.9077], ["O", 0.3572, 0.5212, 0.8539], ["O", 0.0146, 0.5004, 0.964], ["Be", 0.1384, 0.4902, 0.6876], ["Be", 0.7139, 0.8194, 0.8291], ["O", 0.6765, 0.6514, 0.8261], ["O", 0.1675, 0.8372, 0.906], ["O", 0.2813, 0.3347, 0.91]]}, "structure_after_r2scan": {"lattice_angstrom": [[9.228, 5.328, 0.0], [-9.228, 5.328, 0.0], [0.0, 0.0, 43.158]], "sites_fractional": [["Si", 0.9996, 0.5023, 0.6343], ["Si", 0.1678, 0.8339, 0.634], ["Si", 0.002, 0.0007, 0.6342], ["Si", 0.163, 0.3332, 0.6361], ["Si", 0.3287, 0.6622, 0.638], ["Si", 0.332, 0.1671, 0.6351], ["Si", 0.5009, 0.499, 0.6341], ["Si", 0.6721, 0.8307, 0.6369], ["Si", 0.5035, 0.0029, 0.6359], ["Si", 0.6664, 0.3332, 0.6353], ["Si", 0.8364, 0.667, 0.6324], ["Si", 0.8327, 0.1674, 0.6353], ["C", 0.1681, 0.6676, 0.6203], ["C", 0.335, 0.001, 0.6211], ["C", 0.1675, 0.1695, 0.6207], ["C", 0.3322, 0.4995, 0.6216], ["C", 0.5006, 0.8313, 0.6241], ["C", 0.4995, 0.3314, 0.6203], ["C", 0.6679, 0.6659, 0.62], ["C", 0.8336, 0.0003, 0.6211], ["C", 0.667, 0.1673, 0.6204], ["C", 0.8324, 0.4981, 0.6199], ["C", 0.0025, 0.8351, 0.6192], ["C", 0.9991, 0.3345, 0.6208], ["Si", 0.1673, 0.6668, 0.5767], ["Si", 0.3337, 0.0002, 0.5769], ["Si", 0.167, 0.1678, 0.5768], ["Si", 0.3326, 0.4999, 0.5773], ["Si", 0.4998, 0.8324, 0.578], ["Si", 0.4997, 0.3325, 0.5767], ["Si", 0.6668, 0.6668, 0.5765], ["Si", 0.8329, 0.9998, 0.5771], ["Si", 0.6666, 0.1668, 0.5768], ["Si", 0.8329, 0.499, 0.5763], ["Si", 0.0006, 0.8338, 0.5761], ["Si", 0.9998, 0.3335, 0.5769], ["C", 0.1667, 0.5, 0.5622], ["C", 0.3333, 0.8333, 0.5622], ["C", 0.1667, 1.0, 0.5622], ["C", 0.3333, 0.3333, 0.5622], ["C", 0.5, 0.6667, 0.5622], ["C", 0.5, 0.1667, 0.5622], ["C", 0.6667, 0.5, 0.5622], ["C", 0.8333, 0.8333, 0.5622], ["C", 0.6667, 1.0, 0.5622], ["C", 0.8333, 0.3333, 0.5622], ["C", 0.0, 0.6667, 0.5622], ["C", 0.0, 0.1667, 0.5622], ["Si", 0.1667, 0.5, 0.5183], ["Si", 0.3333, 0.8333, 0.5183], ["Si", 0.1667, 1.0, 0.5183], ["Si", 0.3333, 0.3333, 0.5183], ["Si", 0.5, 0.6667, 0.5183], ["Si", 0.5, 0.1667, 0.5183], ["Si", 0.6667, 0.5, 0.5183], ["Si", 0.8333, 0.8333, 0.5183], ["Si", 0.6667, 1.0, 0.5183], ["Si", 0.8333, 0.3333, 0.5183], ["Si", 0.0, 0.6667, 0.5183], ["Si", 0.0, 0.1667, 0.5183], ["C", 0.1667, 0.6667, 0.5037], ["C", 0.3333, 0.0, 0.5037], ["C", 0.1667, 0.1667, 0.5037], ["C", 0.3333, 0.5, 0.5037], ["C", 0.5, 0.8333, 0.5037], ["C", 0.5, 0.3333, 0.5037], ["C", 0.6667, 0.6667, 0.5037], ["C", 0.8333, 0.0, 0.5037], ["C", 0.6667, 0.1667, 0.5037], ["C", 0.8333, 0.5, 0.5037], ["C", 0.0, 0.8333, 0.5037], ["C", 0.0, 0.3333, 0.5037], ["Si", 0.1667, 0.6667, 0.4599], ["Si", 0.3333, 0.0, 0.4599], ["Si", 0.1667, 0.1667, 0.4599], ["Si", 0.3333, 0.5, 0.4599], ["Si", 0.5, 0.8333, 0.4599], ["Si", 0.5, 0.3333, 0.4599], ["Si", 0.6667, 0.6667, 0.4599], ["Si", 0.8333, 0.0, 0.4599], ["Si", 0.6667, 0.1667, 0.4599], ["Si", 0.8333, 0.5, 0.4599], ["Si", 0.0, 0.8333, 0.4599], ["Si", 0.0, 0.3333, 0.4599], ["C", 1.0, 0.5, 0.4455], ["C", 0.1667, 0.8333, 0.4455], ["C", 0.0, 0.0, 0.4455], ["C", 0.1667, 0.3333, 0.4455], ["C", 0.3333, 0.6667, 0.4455], ["C", 0.3333, 0.1667, 0.4455], ["C", 0.5, 0.5, 0.4455], ["C", 0.6667, 0.8333, 0.4455], ["C", 0.5, 1.0, 0.4455], ["C", 0.6667, 0.3333, 0.4455], ["C", 0.8333, 0.6667, 0.4455], ["C", 0.8333, 0.1667, 0.4455], ["Si", 1.0, 0.5, 0.4016], ["Si", 0.1667, 0.8333, 0.4016], ["Si", 0.0, 0.0, 0.4016], ["Si", 0.1667, 0.3333, 0.4016], ["Si", 0.3333, 0.6667, 0.4016], ["Si", 0.3333, 0.1667, 0.4016], ["Si", 0.5, 0.5, 0.4016], ["Si", 0.6667, 0.8333, 0.4016], ["Si", 0.5, 1.0, 0.4016], ["Si", 0.6667, 0.3333, 0.4016], ["Si", 0.8333, 0.6667, 0.4016], ["Si", 0.8333, 0.1667, 0.4016], ["C", 0.1667, 0.6667, 0.387], ["C", 0.3333, 0.0, 0.387], ["C", 0.1667, 0.1667, 0.387], ["C", 0.3333, 0.5, 0.387], ["C", 0.5, 0.8333, 0.387], ["C", 0.5, 0.3333, 0.387], ["C", 0.6667, 0.6667, 0.387], ["C", 0.8333, 0.0, 0.387], ["C", 0.6667, 0.1667, 0.387], ["C", 0.8333, 0.5, 0.387], ["C", 0.0, 0.8333, 0.387], ["C", 0.0, 0.3333, 0.387], ["H", 0.1667, 0.6667, 0.3622], ["H", 0.3333, 0.0, 0.3622], ["H", 0.1667, 0.1667, 0.3622], ["H", 0.3333, 0.5, 0.3622], ["H", 0.5, 0.8333, 0.3622], ["H", 0.5, 0.3333, 0.3622], ["H", 0.6667, 0.6667, 0.3622], ["H", 0.8333, 0.0, 0.3622], ["H", 0.6667, 0.1667, 0.3622], ["H", 0.8333, 0.5, 0.3622], ["H", 0.0, 0.8333, 0.3622], ["H", 0.0, 0.3333, 0.3622], ["Si", 0.0019, 0.4994, 0.0019], ["Si", 0.1615, 0.8307, 0.0007], ["Si", 0.9998, 0.9998, 0.0003], ["Si", 0.1634, 0.3293, 0.0014], ["Si", 0.3308, 0.6695, 0.9989], ["Si", 0.331, 0.1692, 0.9979], ["Si", 0.4964, 0.4967, 0.9999], ["Si", 0.6646, 0.829, 0.9998], ["Si", 0.5045, 0.9999, 0.9982], ["Si", 0.668, 0.3353, 0.9993], ["Si", 0.8323, 0.668, 0.9995], ["Si", 0.8334, 0.1682, 0.0006], ["C", 0.166, 0.6673, 0.0154], ["C", 0.3339, 0.0002, 0.0116], ["C", 0.1654, 0.1649, 0.0154], ["C", 0.3308, 0.5001, 0.0134], ["C", 0.4998, 0.8323, 0.0141], ["C", 0.4999, 0.3323, 0.0139], ["C", 0.6646, 0.6637, 0.0143], ["C", 0.8312, 0.999, 0.0136], ["C", 0.6667, 0.168, 0.014], ["C", 0.8344, 0.5021, 0.0141], ["C", 0.9974, 0.8329, 0.015], ["C", 0.9994, 0.3322, 0.0156], ["Si", 0.1668, 0.6669, 0.0586], ["Si", 0.3337, 0.0004, 0.0572], ["Si", 0.1665, 0.166, 0.0585], ["Si", 0.3329, 0.5002, 0.0579], ["Si", 0.4999, 0.833, 0.0579], ["Si", 0.4999, 0.3328, 0.0578], ["Si", 0.6662, 0.6658, 0.0582], ["Si", 0.8327, 0.9998, 0.058], ["Si", 0.6664, 0.1668, 0.058], ["Si", 0.8334, 0.5007, 0.0582], ["Si", 0.9993, 0.833, 0.0585], ["Si", 0.9999, 0.3329, 0.0589], ["C", 0.1667, 0.5, 0.0728], ["C", 0.3333, 0.8333, 0.0728], ["C", 0.1667, 1.0, 0.0728], ["C", 0.3333, 0.3333, 0.0728], ["C", 0.5, 0.6667, 0.0728], ["C", 0.5, 0.1667, 0.0728], ["C", 0.6667, 0.5, 0.0728], ["C", 0.8333, 0.8333, 0.0728], ["C", 0.6667, 1.0, 0.0728], ["C", 0.8333, 0.3333, 0.0728], ["C", 0.0, 0.6667, 0.0728], ["C", 0.0, 0.1667, 0.0728], ["Si", 0.1667, 0.5, 0.1167], ["Si", 0.3333, 0.8333, 0.1167], ["Si", 0.1667, 1.0, 0.1167], ["Si", 0.3333, 0.3333, 0.1167], ["Si", 0.5, 0.6667, 0.1167], ["Si", 0.5, 0.1667, 0.1167], ["Si", 0.6667, 0.5, 0.1167], ["Si", 0.8333, 0.8333, 0.1167], ["Si", 0.6667, 1.0, 0.1167], ["Si", 0.8333, 0.3333, 0.1167], ["Si", 0.0, 0.6667, 0.1167], ["Si", 0.0, 0.1667, 0.1167], ["C", 0.1667, 0.6667, 0.1313], ["C", 0.3333, 0.0, 0.1313], ["C", 0.1667, 0.1667, 0.1313], ["C", 0.3333, 0.5, 0.1313], ["C", 0.5, 0.8333, 0.1313], ["C", 0.5, 0.3333, 0.1313], ["C", 0.6667, 0.6667, 0.1313], ["C", 0.8333, 0.0, 0.1313], ["C", 0.6667, 0.1667, 0.1313], ["C", 0.8333, 0.5, 0.1313], ["C", 0.0, 0.8333, 0.1313], ["C", 0.0, 0.3333, 0.1313], ["Si", 0.1667, 0.6667, 0.175], ["Si", 0.3333, 0.0, 0.175], ["Si", 0.1667, 0.1667, 0.175], ["Si", 0.3333, 0.5, 0.175], ["Si", 0.5, 0.8333, 0.175], ["Si", 0.5, 0.3333, 0.175], ["Si", 0.6667, 0.6667, 0.175], ["Si", 0.8333, 0.0, 0.175], ["Si", 0.6667, 0.1667, 0.175], ["Si", 0.8333, 0.5, 0.175], ["Si", 0.0, 0.8333, 0.175], ["Si", 0.0, 0.3333, 0.175], ["C", 1.0, 0.5, 0.1895], ["C", 0.1667, 0.8333, 0.1895], ["C", 0.0, 0.0, 0.1895], ["C", 0.1667, 0.3333, 0.1895], ["C", 0.3333, 0.6667, 0.1895], ["C", 0.3333, 0.1667, 0.1895], ["C", 0.5, 0.5, 0.1895], ["C", 0.6667, 0.8333, 0.1895], ["C", 0.5, 1.0, 0.1895], ["C", 0.6667, 0.3333, 0.1895], ["C", 0.8333, 0.6667, 0.1895], ["C", 0.8333, 0.1667, 0.1895], ["Si", 1.0, 0.5, 0.2334], ["Si", 0.1667, 0.8333, 0.2334], ["Si", 0.0, 0.0, 0.2334], ["Si", 0.1667, 0.3333, 0.2334], ["Si", 0.3333, 0.6667, 0.2334], ["Si", 0.3333, 0.1667, 0.2334], ["Si", 0.5, 0.5, 0.2334], ["Si", 0.6667, 0.8333, 0.2334], ["Si", 0.5, 1.0, 0.2334], ["Si", 0.6667, 0.3333, 0.2334], ["Si", 0.8333, 0.6667, 0.2334], ["Si", 0.8333, 0.1667, 0.2334], ["C", 0.1667, 0.6667, 0.248], ["C", 0.3333, 0.0, 0.248], ["C", 0.1667, 0.1667, 0.248], ["C", 0.3333, 0.5, 0.248], ["C", 0.5, 0.8333, 0.248], ["C", 0.5, 0.3333, 0.248], ["C", 0.6667, 0.6667, 0.248], ["C", 0.8333, 0.0, 0.248], ["C", 0.6667, 0.1667, 0.248], ["C", 0.8333, 0.5, 0.248], ["C", 0.0, 0.8333, 0.248], ["C", 0.0, 0.3333, 0.248], ["H", 0.1667, 0.6667, 0.2728], ["H", 0.3333, 0.0, 0.2728], ["H", 0.1667, 0.1667, 0.2728], ["H", 0.3333, 0.5, 0.2728], ["H", 0.5, 0.8333, 0.2728], ["H", 0.5, 0.3333, 0.2728], ["H", 0.6667, 0.6667, 0.2728], ["H", 0.8333, 0.0, 0.2728], ["H", 0.6667, 0.1667, 0.2728], ["H", 0.8333, 0.5, 0.2728], ["H", 0.0, 0.8333, 0.2728], ["H", 0.0, 0.3333, 0.2728], ["O", 0.7906, 0.1516, 0.7871], ["Hf", 0.5972, 0.9079, 0.9291], ["Hf", 0.1503, 0.6611, 0.9331], ["O", 0.3297, 0.3348, 0.7214], ["Hf", 0.8356, 0.3576, 0.9318], ["O", 0.945, 0.5488, 0.9123], ["O", 0.491, 0.4918, 0.9616], ["Hf", 0.9823, 0.5607, 0.7493], ["O", 0.6942, 0.8175, 0.6743], ["O", 0.1913, 0.408, 0.7978], ["O", 0.4413, 0.9111, 0.7868], ["O", 0.8797, 0.824, 0.7822], ["Be", 0.866, 0.9239, 0.885], ["O", 0.8282, 0.68, 0.9604], ["Hf", 0.0755, 0.5985, 0.823], ["O", 0.154, 0.6892, 0.7809], ["O", 0.3835, 0.1196, 0.8955], ["Hf", 0.3589, 0.385, 0.8158], ["O", 0.8047, 0.1416, 0.8467], ["O", 0.1429, 0.3337, 0.6747], ["O", 0.4699, 0.5103, 0.7798], ["O", 0.4399, 0.8746, 0.8987], ["Hf", 0.8047, 0.7703, 0.7045], ["Hf", 0.5762, 0.2738, 0.8712], ["O", 0.9811, 0.6966, 0.7196], ["O", 0.2659, 0.742, 0.8456], ["O", 0.9865, 0.2947, 0.9139], ["Be", 0.0089, 0.6758, 0.6848], ["O", 0.6624, 0.3312, 0.6739], ["O", 0.8206, 0.5488, 0.775], ["O", 0.2954, 0.6332, 0.6759], ["Hf", 0.0042, 0.8582, 0.9312], ["O", 0.1417, 0.5186, 0.7242], ["O", 0.9567, 0.4152, 0.7917], ["O", 0.9941, 0.0834, 0.8002], ["Hf", 0.3325, 0.9925, 0.7025], ["O", 0.735, 0.4254, 0.8459], ["O", 0.2916, 0.2312, 0.7839], ["O", 0.1821, 0.9859, 0.8501], ["O", 0.1993, 0.9506, 0.7877], ["Be", 0.7789, 0.1301, 0.8824], ["O", 0.9415, 0.9627, 0.7251], ["O", 0.0334, 0.0128, 0.8995], ["O", 0.0588, 0.2284, 0.7416], ["O", 0.5342, 0.9999, 0.961], ["O", 0.7075, 0.216, 0.898], ["Hf", 0.2281, 0.1568, 0.8792], ["Be", 0.2798, 0.2931, 0.9455], ["O", 0.5094, 0.4926, 0.6713], ["Hf", 0.1515, 0.3948, 0.8837], ["O", 0.6889, 0.3489, 0.9615], ["Be", 0.8367, 0.2961, 0.7708], ["Hf", 0.4214, 0.6999, 0.8716], ["O", 0.3549, 0.8375, 0.7246], ["O", 0.8238, 0.173, 0.673], ["O", 0.6606, 0.8121, 0.9614], ["Hf", 0.9837, 0.2584, 0.8179], ["Hf", 0.2571, 0.4239, 0.752], ["O", 0.6826, 0.0217, 0.7336], ["Hf", 0.3133, 0.9269, 0.8724], ["Be", 0.2477, 0.0895, 0.7674], ["O", 0.4132, 0.2893, 0.8496], ["Hf", 0.6979, 0.1828, 0.7054], ["O", 0.1649, 0.8291, 0.6728], ["Be", 0.302, 0.6687, 0.7133], ["Be", 0.2722, 0.8575, 0.7835], ["O", 0.2214, 0.0517, 0.7312], ["Hf", 0.124, 0.1497, 0.7062], ["Hf", 0.5229, 0.3746, 0.7041], ["O", 0.1524, 0.3103, 0.9628], ["O", 0.3256, 0.1628, 0.674], ["O", 0.8623, 0.6718, 0.67], ["O", 0.8522, 0.1866, 0.9621], ["O", 0.769, 0.996, 0.8997], ["O", 0.5845, 0.842, 0.8453], ["O", 0.011, 0.5217, 0.6727], ["O", 0.8244, 0.7583, 0.9021], ["O", 0.0121, 0.0024, 0.6716], ["Hf", 0.6923, 0.6291, 0.7735], ["O", 0.3183, 0.6843, 0.9614], ["O", 0.1271, 0.2372, 0.8509], ["Hf", 0.8547, 0.9988, 0.7624], ["O", 0.3204, 0.1893, 0.9611], ["O", 0.1324, 0.81, 0.9628], ["O", 0.5112, 0.1785, 0.7213], ["O", 0.8287, 0.3384, 0.737], ["Hf", 0.6204, 0.0144, 0.8188], ["Hf", 0.7807, 0.6202, 0.8592], ["O", 0.507, 0.0754, 0.8464], ["O", 0.6341, 0.4748, 0.8968], ["O", 0.9998, 0.9941, 0.9624], ["O", 0.6884, 0.785, 0.7424], ["O", 0.5072, 0.0207, 0.6742], ["O", 0.67, 0.8742, 0.793], ["O", 0.6697, 0.5536, 0.7257], ["O", 0.3968, 0.6336, 0.7369], ["O", 0.8509, 0.8709, 0.8483], ["O", 0.2387, 0.5925, 0.9009], ["Be", 0.0018, 0.2363, 0.9458], ["O", 0.0378, 0.429, 0.8499], ["Hf", 0.6436, 0.6095, 0.9306], ["Hf", 0.0268, 0.9206, 0.8161], ["Hf", 0.5208, 0.8354, 0.752], ["O", 0.9736, 0.7037, 0.8353], ["O", 0.5451, 0.7023, 0.908], ["O", 0.3439, 0.5073, 0.8539], ["O", 0.0117, 0.4944, 0.9638], ["Be", 0.1319, 0.4816, 0.6872], ["Be", 0.6964, 0.8036, 0.8284], ["O", 0.658, 0.6347, 0.8255], ["O", 0.1542, 0.8256, 0.9055], ["O", 0.2639, 0.3163, 0.9098]]}, "definitions": "The barrier for holes is the channel's valence edge less the insulator's, and that for electrons is the insulator's conduction edge less the channel's. By our own rule, the glass's valence edge passes over one filled level for every 20 anions, which in oxides usually puts it 0.2 to 0.7 eV under the highest, and with nitrogen can put it further. Its conduction edge passes over up to as many empty levels that are spread over fewer than ten atoms.", "run_times": ["r²SCAN and HSE06 on the channel's crystal (8 atoms): 8 s on 16 vCPUs (Intel Xeon).", "melt, quench and vibrations of the glass with PET-MAD, 6 runs (108 atoms): 2,581 to 4,138 s each on 4 vCPUs (AMD EPYC).", "r²SCAN relaxation of the glass in the DFT code, 6 runs (108 atoms): 266 to 972 s each on 16 vCPUs (Intel Xeon).", "levels of the glass in the DFT code, once with HSE06 and twice with dielectric-dependent PBE0, 6 runs (108 atoms): 531 to 911 s each on 16 vCPUs (Intel Xeon).", "melt and quench of the insulator on the channel with PET-MAD, 10 runs (280 atoms): 1,259 to 2,090 s each on 16 vCPUs (AMD EPYC).", "r²SCAN relaxation of the stack in the DFT code, 10 runs (376 atoms): 280 to 562 s each on 16 vCPUs (Intel Xeon)."]}